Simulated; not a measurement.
{"property": "binding energies and charge levels of a defect pair", "host": "silicon", "formula": "Si", "space_group": "Fd-3m", "defect": "C on a site of Si next to an interstitial C", "symbol": "C_Si–C_i", "method": "The defects' values and the gaps are calculated by DFT, and not measured. The main ones are the hybrid HSE06's, with r²SCAN's beside them where those were obtained. The program is the DFT code, a plane-wave PAW code, at 420 eV, with one mean-value k-point in each supercell. In every functional the cell is held at r²SCAN's lattice, and the host's sites and the distances between them are r²SCAN's. At each charge r²SCAN relaxed many starts in the small cell (sites, bonds made or broken, spins and random moves), and the best of those in the main cell. HSE06 then relaxed the best few at the charges that might be stable, with further starts where a carrier might settle on one atom. In the main cell the lowest states' energies add r²SCAN's change from that k-point to a 2×2×2 mesh. Charged cells have Kumagai and Oba's correction (Phys. Rev. B 89, 195205), by our own code, with the static permittivity. Band edges are the perfect crystal's in the same functional, a hybrid's from a coarse mesh plus r²SCAN's change to a fine one, and they aren't shifted to the measured gap. As a check of the size, r²SCAN's lowest structures were relaxed again in the large cell. There is no spin–orbit coupling, dispersion term or vibrational energy. Each run's spin is collinear and fixed. Open shells with no net spin were tried only on dangling bonds in a covalent crystal, or where some moments had turned over by themselves. Holes on separate anions were mostly tried only with parallel spins, so their net spin is undecided.", "known_error": "Against 60 measured levels of pairs, most of them in Si and none a deep one in an oxide, this method's HSE06 missed by 0.09 eV on average and by at most 0.42, so close levels or spins may be in the wrong order, and 14 of the 60 came out metastable or at or beyond a band's edge. Against 18 measured binding energies HSE06 missed by 0.21 eV on average and by at most 0.74, nearly always binding too strongly. Other functionals' values weren't checked against measurements. Levels in wide-gap oxides and nitrides are probably less sure, since they move with the share of exact exchange. The large cell moved about 95% of r²SCAN's levels and bindings by 0.09 eV or less, though it tends to move a layered host's further. Searching 61 defects again, with three times the random moves, found a lower state in HSE06 for 5 of them, by 0.2 to 0.5 eV, and at 7 of 183 stable charges.", "definitions": "The two parts are nearest neighbours of their kinds of site, and an interstitial lies beside its partner or on an atom beside it. A binding energy is the separate parts' energy less the pair's, so it's positive where they attract. At a fixed charge the parts share it in the cheapest way that their counted states allow, which may leave a hole (h⁺) or an electron (e⁻) to the crystal. At a given Fermi level each has its own stable charge, and electrons come and go at that level. A neutral defect is the lowest of its neutral state and its charged ones with their carriers given to the crystal, at the band's edge or self-trapped. Each charge has the lowest sites, shape and spin that were found for it, so a level may join states on unlike sites. Levels are thermodynamic. Stable charges, structures and unlabelled values are HSE06's. A level at or just beyond an edge is of a localised state, and may lie inside the real gap, above all where HSE06's is too narrow. Another functional's values are for the same charges, from its own valence band, and may lie outside its own gap. They're left out where no such state was obtained in it, or its lowest isn't counted. A state isn't counted if a carrier has over 30% of its weight spread on the far half of the atoms, so shallow, hydrogen-like levels are missing, and such a donor or acceptor shows as charged across the gap. Nor is one in which the host breaks down at an extreme charge, by joining its anions with more holes than the parts bring or by further atoms leaving their sites, though most that have a milder charge's shape do count, as do most pairs with v_O at +2. Such states weren't searched in full. A state's energy is its cell's less the perfect cell's, with its electrons exchanged at the valence band's top and no reservoir for its atoms. Its nearest atoms are in Å from its middle. An atom's moment is the spin in its share of the cell, which can be a neighbour's dangling bond's. A small v is a vacancy.", "notes_with_values_in_HSE06_unless_they_name_another_method": ["Some of these results are doubtful; see the notes after them."], "band_gap_eV": {"HSE06": 1.14, "r2SCAN": 0.77}, "binding_energies": {"at_fixed_charge": [{"reaction": "C_Si(0) + C_i(0) → C_Si–C_i(0)", "binding_eV": {"HSE06": 1.52, "r2SCAN": 1.55, "r2SCAN_in_the_large_cell": 1.51}}, {"reaction": "C_Si(0) + C_i(-1) → C_Si–C_i(-1)", "binding_eV": {"HSE06": 1.42, "r2SCAN": 1.43, "r2SCAN_in_the_large_cell": 1.4}}], "by_fermi_level_in_HSE06": [{"fermi_level": "the valence band's top", "reaction": "C_Si(0) + C_i(+1) + e⁻ → C_Si–C_i(0)", "binding_eV": {"HSE06": 1.19}}, {"fermi_level": "mid-gap", "reaction": "C_Si(0) + C_i(0) → C_Si–C_i(0)", "binding_eV": {"HSE06": 1.52}}, {"fermi_level": "the conduction band's bottom", "reaction": "C_Si(0) + C_i(-1) → C_Si–C_i(-1)", "binding_eV": {"HSE06": 1.42}}], "between_neutral_defects_in_HSE06": {"binding_eV": {"HSE06": 1.52}, "with_their_carriers_in_the_crystal": []}}, "stable_charges_in_HSE06": [0, -1], "charge_transition_levels": [{"transition": "(0/-1)", "above_valence_band_eV": {"HSE06": 1.11, "r2SCAN": 0.82, "r2SCAN_in_the_large_cell": 0.8}, "below_conduction_band_in_HSE06_eV": 0.03}], "levels_at_or_just_beyond_an_edge_in_HSE06": [{"transition": "(+1/0)", "above_valence_band_eV": {"HSE06": -0.06}, "below_conduction_band_in_HSE06_eV": 1.21}], "parts_alone": {"C_Si": {"stable_charges_in_HSE06": [0], "charge_transition_levels": []}, "C_i": {"stable_charges_in_HSE06": [1, 0, -1], "charge_transition_levels": [{"transition": "(+1/0)", "above_valence_band_eV": {"HSE06": 0.33, "r2SCAN": 0.13, "r2SCAN_in_the_large_cell": 0.12}, "below_conduction_band_in_HSE06_eV": 0.82}, {"transition": "(0/-1)", "above_valence_band_eV": {"HSE06": 1.01, "r2SCAN": 0.7, "r2SCAN_in_the_large_cell": 0.69}, "below_conduction_band_in_HSE06_eV": 0.13}]}}, "states": [{"method": "HSE06, with r²SCAN's change to the finer mesh in its energy", "charge": 2, "stable_for_fermi_levels_eV": null, "net_spin_μB": 0, "structure": "One C lies 0.68 Å from a 4-fold site of Si, with 1 C at 1.35 Å and 2 Si at 1.96 to 1.97 Å. One C lies 0.67 Å from a 4-fold site of Si, with 1 C at 1.35 Å and 2 Si at 1.97 Å. Those two atoms are 1.35 Å apart.", "energy_eV": {"HSE06": 138.806}, "of_which_Kumagai_Oba_correction_eV": 0.38}, {"method": "HSE06, with r²SCAN's change to the finer mesh in its energy", "charge": 1, "stable_for_fermi_levels_eV": null, "net_spin_μB": 1, "structure": "One C lies 0.68 Å from a 4-fold site of Si, with 1 C at 1.37 Å and 2 Si at 1.94 Å. One C lies 0.69 Å from a 4-fold site of Si, with 1 C at 1.37 Å and 2 Si at 1.94 Å. Those two atoms are 1.37 Å apart. Its largest moments, in μB, are 0.38 on C and 0.28 on C.", "energy_eV": {"HSE06": 138.332}, "of_which_Kumagai_Oba_correction_eV": 0.097}, {"method": "HSE06, with r²SCAN's change to the finer mesh in its energy", "charge": 0, "stable_for_fermi_levels_eV": [0.0, 1.11], "net_spin_μB": 2, "structure": "One C lies 0.71 Å from a 4-fold site of Si, with 1 C at 1.42 Å and 2 Si at 1.90 Å. One C lies 0.71 Å from a 4-fold site of Si, with 1 C at 1.42 Å and 2 Si at 1.90 Å. Those two atoms are 1.42 Å apart. Its largest moments, in μB, are 0.63 on C and 0.63 on C.", "energy_eV": {"HSE06": 138.267}, "of_which_Kumagai_Oba_correction_eV": 0, "nearest_atoms": ["C 0.00 0.00 0.71", "C 0.00 0.00 -0.71", "Si 1.23 1.23 1.49", "Si 1.23 -1.23 -1.49", "Si -1.23 1.23 -1.49", "Si -1.23 -1.23 1.49"], "next_state_found": {"method": "HSE06, with r²SCAN's change to the finer mesh in its energy", "higher_by_eV": {"HSE06": 0.02}, "net_spin_μB": 0, "structure": "One C lies 0.71 Å from a 4-fold site of Si, with 1 C at 1.43 Å and 2 Si at 1.90 Å. One C lies 0.71 Å from a 4-fold site of Si, with 1 C at 1.43 Å and 2 Si at 1.90 Å. Those two atoms are 1.43 Å apart. Its largest moments, in μB, are -0.58 on C and 0.58 on C. With opposed moments it may be a broken-symmetry stand-in, in which case the true spin state and the gaps to other spins may differ."}}, {"method": "HSE06, with r²SCAN's change to the finer mesh in its energy", "charge": -1, "stable_for_fermi_levels_eV": [1.11, 1.14], "net_spin_μB": 1, "structure": "One C lies 0.72 Å from a 4-fold site of Si, with 1 C at 1.44 Å and 2 Si at 1.89 Å. One C lies 0.73 Å from a 4-fold site of Si, with 1 C at 1.44 Å and 2 Si at 1.84 Å. Those two atoms are 1.44 Å apart. Its largest moments, in μB, are 0.60 on C.", "energy_eV": {"HSE06": 139.381}, "of_which_Kumagai_Oba_correction_eV": 0.105, "nearest_atoms": ["C -0.01 -0.01 0.72", "C 0.01 0.01 -0.72", "Si -1.19 1.19 -1.47", "Si 1.19 -1.19 -1.47", "Si -1.23 -1.23 1.50", "Si 1.21 1.21 1.50"], "next_state_found": {"method": "HSE06", "higher_by_eV": {"HSE06": 0.33}, "net_spin_μB": 1, "structure": "One C lies 0.31 Å from a 4-fold site of Si, with 4 Si at 1.91 to 2.00 Å. One C lies 0.94 Å from a 4-fold site of Si, with 3 Si at 1.76 to 1.82 Å. Those two atoms are 3.16 Å apart. Of the host's other atoms, these have drawn apart: Si–Si from 2.36 to 3.08 Å. Its largest moments, in μB, are 0.39 on Si."}}, {"method": "HSE06, with r²SCAN's change to the finer mesh in its energy", "charge": -2, "stable_for_fermi_levels_eV": null, "net_spin_μB": 0, "structure": "One C lies 0.73 Å from a 4-fold site of Si, with 1 C at 1.46 Å and 2 Si at 1.84 Å. One C lies 0.73 Å from a 4-fold site of Si, with 1 C at 1.46 Å and 2 Si at 1.84 Å. Those two atoms are 1.45 Å apart.", "energy_eV": {"HSE06": 140.814}, "of_which_Kumagai_Oba_correction_eV": 0.404}], "search": {"charges_tried": [-2, -1, 0, 1, 2, 3, 4], "r2SCAN_relaxations_in_the_small_cell": 484, "r2SCAN_relaxations_in_the_main_cell": 33, "HSE06_relaxations": 16}, "host_crystal": {"lattice": "relaxed in r²SCAN", "primitive_cell_Å": ["0.0000 2.7221 -2.7221", "-2.7221 -2.7221 0.0000", "0.0000 2.7221 2.7221"], "atoms_Å": ["Si -2.0415 0.6805 -2.0416", "Si -0.6805 2.0416 2.0416"], "static_permittivity_in_r2SCAN_xx_yy_zz": [11.7, 11.7, 11.7], "supercells": {"small": {"atoms": 64, "nearest_image_Å": 10.9}, "main": {"atoms": 216, "nearest_image_Å": 16.3, "matrix": [[-3, -6, -3], [-3, 0, 3], [-3, 0, -3]], "k_point": [0.23, -0.23, -0.25]}, "large": {"atoms": 512, "nearest_image_Å": 21.8}}}, "notes_on_the_results": {"notes_with_values_in_HSE06_unless_they_name_another_method": ["C_Si–C_i(0) has another spin within 0.1 eV, so its spin is undecided."]}, "run_times": ["search of many r²SCAN relaxations, four at a time, in the small cell, 11 runs (64 to 65 atoms): 559 to 1,194 s each on 16 vCPUs (AMD EPYC).", "r²SCAN relaxation, in the main cell, 34 runs: 70 to 650 s each on 8 vCPUs (AMD EPYC).", "HSE06 band edges, in the primitive cell (2 atoms): 7 s on 32 vCPUs (AMD EPYC).", "r²SCAN band edges, in the primitive cell, 2 runs (2 atoms): 6 to 14 s each on 32 vCPUs (AMD EPYC).", "HSE06 relaxation, in the main cell, 17 runs: 7 to 26 s each on one H100.", "r²SCAN single point, in the main cell on 2×2×2 k-points, 17 runs: 78 to 411 s each on 16 vCPUs (AMD EPYC).", "r²SCAN single point, in the main cell, 10 runs: 59 to 168 s each on 8 vCPUs (AMD EPYC).", "r²SCAN relaxation, in the large cell: 113 s on 32 vCPUs (AMD EPYC).", "r²SCAN relaxation, in the large cell, 3 runs: 17 to 21 s each on one H100."]}